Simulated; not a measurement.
{"formula": "Ta2O5", "space_group": "Pmmn", "property": "relaxed structure and formation energy", "method": {"name": "r²SCAN", "program": "dft", "known_error": "On oxides and halides in our tests, it missed measured formation enthalpies by 0.07 eV per atom and volumes by 1% on average. Its competing phases and elements may have used any of our builds. Put on one zero, their energies agreed within 0.13 meV per atom in nine of ten, but about one magnetic run in fifty ended in another state."}, "notes": ["A learned potential took the relaxation's first steps, and DFT finished it. No distortion of lower symmetry was looked for, except any that an order of spins or orbitals brings, so the crystal may be unstable against one.", "The values with spin–orbit coupling rest on a further run, with no atom moved. All the others leave it out.", "The hull is built from a list of measured and predicted phases of these elements, in the same method. Most of those were relaxed by a learned potential and then loosely by DFT, which in a few left the potential's cell as it was.", "In our tests the cohesive energies of 22 transition metals missed by 0.4 eV per atom on average, and a compound carries its elements' errors in proportion.", "A label such as O1 counts that element's sites, in the structure's order.", "The formation energy is relative to bcc Ta and O₂ molecules.", "The relaxed crystal is itself among the listed phases, one from the Materials Project.", "The gap in r²SCAN is typically 20 to 30% too narrow, by our tests."], "structure": {"origin_choice": 2, "cell": {"a": 3.837, "b": 13.004, "c": 3.876}, "sites": [["Ta", "4e", 0.25, 0.1041, 0.0299], ["O", "2a", 0.25, 0.25, 0.0062], ["O", "4e", 0.25, 0.1008, 0.5095], ["O", "4e", 0.25, 0.5649, 0.9973]], "relaxed_in": "r²SCAN", "before_relaxation": {"source": "a calculated one from the Materials Project", "space_group": "Pmmn", "origin_choice": 2, "cell": {"a": 3.841, "b": 13.037, "c": 3.874}, "sites": [["Ta", "4e", 0.25, 0.1042, 0.0227], ["O", "2a", 0.25, 0.25, 0.005], ["O", "4e", 0.25, 0.1011, 0.5076], ["O", "4e", 0.25, 0.5648, 0.9979]]}}, "values": {"formation_energy_eV_per_atom": -3.077, "energy_above_hull_meV_per_atom": 14, "cohesive_energy_eV_per_atom": 7.38, "band_gap_eV": 2.86, "gap_is_direct": false, "least_direct_gap_eV": 3.51, "density_g_per_cm3": 7.59, "volume_Å3_per_atom": 13.81, "magnetic_order": "none", "formation_energy_with_spin_orbit_eV_per_atom": -3.072, "band_gap_with_spin_orbit_eV": 2.85, "least_direct_gap_with_spin_orbit_eV": 3.47, "dimensions_of_bonding": 3, "is_polar": false, "nearest_neighbours_Å": {"Ta–O": 1.86}, "neighbours": {"Ta": "6 O at 1.86 to 2.20 Å [TaO₆ octahedron, uneven bonds, angles 75 to 105°]", "O1": "2 Ta at 1.90 Å (174° apart)", "O2": "2 Ta at 1.86 and 2.02 Å (177° apart)", "O3": "3 Ta (2 at 1.99 and 1 at 2.20 Å)"}, "shortest_distances_of_other_pairs_Å": {"Ta–Ta": 3.33}, "lowest_mixture_of_other_formulas": [{"formula": "Ta12O29", "space_group": "C2/m", "share_of_atoms": 0.651, "formation_energy_eV_per_atom": -3.042, "structure_is_by_analogy": true}, {"formula": "Ta3O8", "space_group": "Pmma", "share_of_atoms": 0.349, "formation_energy_eV_per_atom": -2.861, "structure_is_from": "the Materials Project"}], "energy_above_that_mixture_meV_per_atom": -98}, "measured": ["Measured on Ta2O5 (phase not stated): band gap 3.9 eV.", "Measured on Ta2O5 (Amm2): band gap 4.0 eV (powder, diffuse reflectance).", "Measured on Ta2O5 (phase not stated): band gap 3.85 eV (crystalline).", "Measured on Ta2O5 (rhombic): cohesive energy 7.1745 eV per atom (0 K).", "Measured on Ta2O5 (phase not stated): cohesive energy 7.16 eV per atom (atomization enthalpy at 298 K, from measured heats, thermochemical cycle).", "Measured on Ta2O5 (orthorhombic): density 8.02 g/cm³ (theoretical density).", "Measured on Ta2O5 (phase not stated): density 8.2 g/cm³ (given as specific gravity).", "Measured on Ta2O5 (rhombic): density 8.2 g/cm³.", "Measured on Ta2O5 (phase not stated): formation enthalpy -2040 kJ/mol (298 K).", "Measured on Ta2O5 (β): formation enthalpy -489 kcal/mol (powder, 298.15 K, combustion bomb calorimetry).", "Measured on Ta2O5 (phase not stated): formation enthalpy -2090 kJ/mol (298 K).", "Measured on Ta2O5 (Pmmm): volume 12.73 Å³/atom (diffraction)."], "notes_on_the_results": {"notes": ["Through its 6 O, Ta shares edges with 2 Ta, and corners with 5 Ta (Ta–O–Ta 150 to 177°).", "The crystal lies 14 meV per atom above another structure of this formula, one built by analogy with a form of Nb₂O₅, in space group C2/c. That structure has a formation energy of −3.090 eV per atom and 12.0 Å³ per atom, and is listed with 14 atoms in its primitive cell. On its own mesh of k-points, that structure's gap is 3.7 eV in r²SCAN.", "Another structure of this formula, one from the Materials Project in space group C2/m, is level with the crystal, and has nearly the same volume.", "No moments survive from a start with parallel spins.", "The band gap is indirect, from the zone-boundary point k = (0.5, 0.5, 0.5) to Γ. The least direct gap lies at Γ. Here k is in the reciprocal axes of the conventional cell."]}, "run_times": {"relaxation_and_ground_state": ["r²SCAN single point, 3 runs (14 atoms): from 6 s (32 k-points) to 10 s (196 k-points) on 4 vCPUs (Intel Xeon 6975P-C), summing to 24 s.", "r²SCAN relaxation (14 atoms, 50 k-points, 7 steps): 24 s on 4 vCPUs (Intel Xeon Platinum 8259CL).", "r²SCAN single point with band energies, 2 runs (14 atoms, 50 k-points): 8 s (bands at 8 k-points) and 9 s (bands at 67 k-points) on 4 vCPUs (Intel Xeon 6975P-C).", "r²SCAN+SOC single point with band energies (14 atoms, 32 k-points, bands at 12 k-points): 33 s on 4 vCPUs (Intel Xeon Platinum 8175M).", "Together these used 6.5 vCPU-minutes."]}}